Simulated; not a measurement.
{"formula": "YAg5", "space_group": "C2/m", "property": "electric field gradients and quadrupole couplings", "method": {"name": "r²SCAN", "program": "dft", "known_error": "In our tests on 74 crystals, 83 quadrupole couplings of various elements lay typically 10% from the measured ones, and within 25% four times in five, though small ones can be far off."}, "notes": ["The gradients are for atoms at rest. Vzz is the tensor's principal value of largest size. A site's number counts its element's sites in the structure's order."], "caution": "Some of these results are doubtful; see the notes after them.", "values": {"sites": {"Y": {"Vzz_1e21_V_per_m2": -3.51, "asymmetry": 0.59}, "Ag1": {"Vzz_1e21_V_per_m2": 6.37, "asymmetry": 0.31, "Vzz_axis": "towards a neighbouring Y"}, "Ag2": {"Vzz_1e21_V_per_m2": -2.98, "asymmetry": 0.39, "Vzz_axis": "along a"}, "Ag3": {"Vzz_1e21_V_per_m2": -2.72, "asymmetry": 0.05, "Vzz_axis": "at 24° to its shortest bond (to Ag)"}}}, "structure": {"cell": {"a": 9.451, "b": 4.137, "c": 6.2, "beta": 107.23}, "sites": [["Y", "2a", 0, 0, 0], ["Ag", "2c", 0, 0, 0.5], ["Ag", "4i", 0.3287, 0, 0.6536], ["Ag", "4i", 0.3349, 0, 0.1839]], "relaxed_in": "r²SCAN", "starting_structure": "a calculated one from the Alexandria database"}, "ground_state": {"method": "r²SCAN", "program": "dft", "energy_above_hull_meV_per_atom": 84, "magnetic_order": "none"}, "notes_on_the_results": {"notes": ["By Löwdin's projections, Ag1's d orbitals hold 9.85 electrons, and dxy + dx²−y² − (dxz + dyz)/2 − dz² is +0.03, with z along the axis of Vzz; Ag2's d orbitals hold 9.84 electrons, and dxy + dx²−y² − (dxz + dyz)/2 − dz² is −0.02, with z along the axis of Vzz; Ag3's d orbitals hold 9.81 electrons, and dxy + dx²−y² − (dxz + dyz)/2 − dz² is −0.02, with z along the axis of Vzz. These counts move charge from anions to cations, so they compare only between sites with like neighbours, and to about 0.03 electron. A positive imbalance makes Vzz more positive, but uneven p orbitals, which aren't counted, often outweigh it.", "At Y, a coarser mesh of k-points may change the gradient by up to a quarter, or by 0.04 × 10²¹ V/m² where it is small.", "The remaining notes are on the crystal's structure and ground state.", "Another structure of this formula, one from Alexandria in space group F-43m, lies 54 meV per atom below the crystal."]}, "run_times": {"this_property": ["r²SCAN single point with electric field gradients, 2 runs (6 atoms): 11 s (1,728 k-points) and 31 s (3,840 k-points) on 16 vCPUs.", "r²SCAN single point (6 atoms, 864 k-points): 66 s on 4 vCPUs (Intel Xeon).", "Together these used 16 vCPU-minutes."]}}